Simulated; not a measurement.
{"formula": "Ca6Te5", "space_group": "C2/m", "property": "band gap", "method": {"name": "HSE06, without phonons or spin–orbit coupling, but for the values that name the coupling", "program": "dft", "known_error": "In our tests on 27 semiconductors to which it gave under 1 eV, HSE06 missed the measured gap by 0.2 eV on average."}, "notes": ["HSE06's band edges were sought on its k-mesh, at points where the ground state's bands lie at or near their edges, and where its own levels pointed to a narrower gap. So a place that symmetry doesn't fix is usually taken from those bands, and is only rough.", "The change that spin–orbit coupling makes to the gap is from HSE06 made self-consistent with it.", "Coordinates of k are in the reciprocal axes of the conventional cell."], "structure": {"cell": {"a": 7.691, "b": 13.314, "c": 7.692, "beta": 109.52}, "sites": [["Ca", "4i", 0.2582, 0, 0.7465], ["Ca", "8j", 0.2432, 0.3382, 0.7445], ["Te", "2a", 0, 0, 0], ["Te", "4g", 0, 0.331, 0], ["Te", "4h", 0, 0.1664, 0.5]], "relaxed_in": "r²SCAN+rVV10", "starting_structure": "a calculated one from the Alexandria database"}, "values": {"band_gap_eV": 0.76, "gap_type": "indirect", "valence_top_at": "near k = (0.36, 0.38, 0.17)", "conduction_bottom_at": "zone-boundary point k = (0, 1, 0)", "least_direct_gap_eV": 0.89, "least_direct_gap_at": "zone-boundary point k = (0, 1, 0)", "band_gap_with_spin_orbit_eV": 0.75, "least_direct_gap_with_spin_orbit_eV": 0.88}, "ground_state": {"method": "r²SCAN+rVV10", "program": "dft", "energy_above_hull_meV_per_atom": 68, "band_gap_eV": 0.46, "band_gap_with_spin_orbit_eV": 0.46, "magnetic_order": "none"}, "run_times": {"this_property": ["HSE06 single point with band energies, 2 runs (11 atoms): 11 s (12 k-points, bands at 1 k-point) and 25 s (36 k-points, bands at 4 k-points) on 16 vCPUs (AMD EPYC).", "HSE06+SOC single point with band energies (11 atoms, 12 k-points, bands at 1 k-point): 37 s on 32 vCPUs (AMD EPYC).", "Together these used 29 vCPU-minutes."]}}